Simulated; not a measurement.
{"formula": "LaCuAl3", "space_group": "I4mm", "property": "phonon-limited electrical resistivity", "method": {"name": "Harmonic phonons and their coupling to the electrons by linear response in r²SCAN, without spin–orbit coupling, and then the Boltzmann equation, whose result our own script scales to the converged plasma energy", "program": "dft", "known_error": "In our tests it gave 0.35 to 1.6 times the measured resistivities of 37 compounds, and typically 0.85 times."}, "notes": ["The mesh of phonons stands for a supercell 12 Å wide. The electrons' smearing of 0.4 eV, with which the phonons were calculated, can hide a weak charge-density wave. For the sums over the Fermi surface, the phonons and their coupling were interpolated onto a much denser mesh.", "The resistivity that is given without an axis is the inverse of the conductivity's mean over directions, the mean free path is a mean too, and the plasma energy a root mean square.", "In our tests on 20 superconductors, λ in r²SCAN was typically 1.5 times the value inferred from experiment."], "structure": {"cell": {"a": 4.286, "c": 10.669}, "sites": [["La", "2a", 0, 0, 0], ["Cu", "2a", 0, 0, 0.3655], ["Al", "2a", 0, 0, 0.5937], ["Al", "4b", 0, 0.5, 0.25]], "relaxed_in": "r²SCAN", "starting_structure": "a calculated one from the Materials Project"}, "values": {"resistivity_300K_microohm_cm": 14, "resistivity_by_axis_300K_microohm_cm": {"a": 13, "c": 20}, "resistivity_rise_300K_percent_per_K": 0.38, "resistivity_77K_microohm_cm": 2.0, "resistivity_of_8nm_wire_along_best_of_three_axes_300K_microohm_cm": 41, "current_weighted_mean_free_path_300K_nm": 16, "drude_lifetime_300K_fs": 18, "electronic_thermal_conductivity_by_wiedemann_franz_300K_W_per_m_K": 51, "plasma_energy_eV": 4.3, "plasma_energy_by_axis_eV": {"a": 4.6, "c": 3.8}, "root_mean_square_fermi_speed_1e6_m_per_s": 0.71, "states_of_both_spins_at_fermi_level_per_eV_per_atom": 0.28, "electron_phonon_coupling_lambda": 0.24, "transport_electron_phonon_coupling": 0.24, "phonon_energy_below_which_half_of_the_transport_coupling_lies_meV": 17, "phonon_energy_below_which_half_of_the_resistivity_at_77K_lies_meV": 14}, "ground_state": {"method": "r²SCAN", "program": "dft", "energy_above_hull_meV_per_atom": 0, "magnetic_order": "none"}, "notes_on_the_results": {"notes": ["In μΩ cm, the resistivity is 1207 times the transport coupling, λ_tr, over the square of the plasma energy in eV, times 0.94 for how fully 300 K excites the phonons, and times 1.00 for the rest: the current favours the states that scatter least, and the bands change within kT of the Fermi level. The rise with temperature and the value at 77 K are by Ziman's formula, which at 77 K lay 10 to 80% above the full Boltzmann equation in our tests.", "The wire is a square one along a, the best of three directions at right angles, whose walls scatter every electron diffusely. Wires in other directions may differ: in our two tests on cubic metals, they gave up to 7% more in NiAl, and about twice as much in ReO₃.", "The mean free path isn't scaled to the converged plasma energy, and its convergence with the mesh for the Fermi surface wasn't checked. With an eighth of the points on the mesh for the Fermi surface, the resistivity comes out 1% lower, and the wire's differs by under 1%. The full mesh's density of states is within 3% of the converged one. The phonons' own mesh wasn't refined. At q = (0.5, 0, 0.5) in the reciprocal axes of the cell that is given, where a distortion would double the primitive cell, the phonons are merely interpolated, so an instability there could be missed."]}, "run_times": {"this_property": ["r²SCAN single point, 2 runs (5 atoms): 6 s (128 k-points) and 9 s (864 k-points) on 4 vCPUs (AMD EPYC).", "r²SCAN relaxation (5 atoms, 400 k-points, 4 steps): 10 s on 4 vCPUs (AMD EPYC).", "r²SCAN DFPT electron–phonon coupling with its ground state, Boltzmann resistivity and Eliashberg equations (5 atoms, 432 k-points, 16-point q-mesh, 8,192-point fine k- and q-mesh): 38 min on 16 vCPUs (AMD EPYC).", "Together these used 10 vCPU-hours."]}}